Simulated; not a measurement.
{"formula": "NaYbS2", "space_group": "R-3m", "property": "surface energy and work function", "of": {"face": "(1 0 -1 1)", "termination": "half a plane of S, with half a plane of Yb at 0.87 Å, half a plane of S at 1.74 Å and Na at 2.55 Å beneath it as cut"}, "method": {"name": "r²SCAN on a slab", "program": "dft", "known_error": "In our r²SCAN tests on four faces of Fe and Ni, work functions were 0.25 to 1.0 eV too low, and Fe's mean surface energy matched measurement; other magnets' are untested."}, "notes": ["The slab was started in the crystal's magnetic order, and no other was tried at the face.", "Its f electrons can settle in other orbitals than the crystal's, which isn't checked directly. In our tests that moved a metal's surface energy by about 0.1 J/m², and made an oxide's far too high.", "The surface stress is rough: in our test on one face of a metal, it went from 0.8 to 1.9 N/m with the mesh and the thickness.", "The moments are sizes, for each element's outermost atoms, however deep those lie. Each is within a sphere whose radius is about 0.4 of its atom's shortest bond, so a change in that bond at the face changes the value by that alone.", "The cut isn't flat, but goes round some atoms.", "The cut breaks 11.5 Na–S (2.90 Å) and 7.7 Yb–S (2.71 Å) bonds per nm², for the two new faces together.", "The slab is bare and stoichiometric. A learned potential (PET-OMat) chose its cut and starting positions, from which r²SCAN relaxed it. A reconstruction may have been missed, and no other thickness was tried.", "The values leave out spin–orbit coupling.", "The remaining notes are on the crystal's structure and ground state.", "r²SCAN binds trivalent Yb too weakly, by about 0.6 eV for each Yb atom beyond its usual error, and divalent YbCl₂ by 0.4, in our tests against measurement. It also puts Yb's filled 4f levels too high, which narrows the gap of a compound of divalent Yb or closes it.", "r²SCAN can give a metal moments that are too large, or that the real one lacks, and can choose the wrong order."], "caution": "The crystal's structure or ground state is in some doubt; see the notes after the results.", "values": {"surface_energy_J_per_m2": 0.76, "work_function_eV": 5.88, "tensile_surface_stress_averaged_over_directions_N_per_m": 0.2, "outer_atoms_move_out_from_slab_middle_A": {"S": -0.16}, "moment_within_spheres_of_topmost_atoms_μB": {"Yb": 0.7}, "their_moment_within_spheres_in_the_crystal_μB": {"Yb": 0.76}}, "structure": {"cell": {"a": 3.95, "c": 19.53}, "sites": [["Na", "3a", 0, 0, 0], ["Yb", "3b", 0, 0, 0.5], ["S", "6c", 0, 0, 0.2415]], "relaxed_in": "r²SCAN", "starting_structure": "a measured one from the Crystallography Open Database", "slab": {"atoms": 64, "thickness_A": 13.5, "surface_cell": {"a": 7.9, "b": 13.22, "gamma": 90.0}}}, "ground_state": {"method": "r²SCAN", "program": "dft", "energy_above_hull_meV_per_atom": 0, "magnetic_order": "antiferromagnetic"}, "notes_on_the_results": {"notes": ["Another cut of this face gives 0.76 J/m².", "The remaining notes are on the crystal's structure and ground state.", "Learned potentials relaxed some other structures of this formula and put them higher, and DFT didn't calculate them, so one may still be lower.", "With an open 4f shell on Yb, the crystal may really have a gap: in our tests r²SCAN left none in NaYbS₂, to which HSE06 gave 2.2 eV."]}, "run_times": {"this_property": ["The learned potential PET-OMat, first guess at the structure, which DFT may not use (16 atoms): 7 s on 4 vCPUs (AMD EPYC).", "The learned potential PET-OMat, screening and relaxations of candidate slabs, 4 runs: from 26 s (at most 96 atoms, 1 face) to 2.2 min (at most 96 atoms, 12 faces) on 16 vCPUs, summing to 4.8 min.", "r²SCAN relaxation in a fixed cell, 4 runs (spin-polarised, cell with vacuum): from 68 s (32 atoms, 25 k-points, 4 steps) to 7.6 min (64 atoms, 15 k-points, 5 steps) on 16 vCPUs (Intel Xeon), summing to 15 min.", "r²SCAN single point, 7 runs (spin-polarised): from 41 s (16 atoms, 700 k-points) to 13 min (64 atoms, 35 k-points, cell with vacuum) on 16 vCPUs, summing to 31 min.", "Together these used 13 vCPU-hours.", "These runs were for 4 cuts of its faces together."]}}